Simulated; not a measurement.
{"property": "capture of carriers at a defect's level", "host": "β-Si₃N₄", "formula": "Si3N4", "space_group": "P6_3/m", "defect": "Hf on a site of Si next to a vacancy of N", "symbol": "Hf_Si–v_N", "level": "(-1/-2)", "lies_on": "site 1 of N's 2 kinds (3 Si at a mean 1.73 Å in the crystal)", "method": "Every value is calculated by DFT, and not measured, in our plane-wave PAW DFT code. Each is under its method's name: the screened hybrid HSE06; DD-r²SCAN, which is r²SCAN with a share of 1/ε∞ = 0.248 of unscreened exact exchange; the middle-range hybrid HISS; or plain r²SCAN, whose gap is too narrow. The cell has 168 sites, on r²SCAN's lattice, with one mean-value k-point and smooth cutoffs centred on 480 eV (HSE06 and HISS) and 510 eV (DD-r²SCAN and r²SCAN). Each charge's start came from a search of many sites, shapes and spins in r²SCAN and HSE06, on an earlier build. HSE06 relaxed those starts. To find two states that a downhill path joins, one charge's structure is then given the other charge and relaxed. Each method relaxed both states at those spins, and followed each along the line through the minima, with closed shells kept unpolarised. Lower electronic states were searched for at both minima's structures, and not at the other points. The points take a looser SCF tolerance than the default, which moved a test's energy by under 0.2 meV. Where the carrier leaves its orbital on the defect, the difference of the two curves is extended as a straight line. Levels have Kumagai and Oba's correction (Phys. Rev. B 89, 195205), and count from that method's own band edges. The ions beyond the cell are added, as a second vibration that a point charge displaces, to the relaxation energies, Huang–Rhys factors, light, barriers and cross-sections. Cross-sections follow Alkauskas, Yan and Van de Walle (Phys. Rev. B 90, 075202), on each method's anharmonic curves. All take HSE06's electron–phonon coupling with the bands within 26 meV of the edge, uncorrected for the cell's charge, and a point charge's Sommerfeld factor at HSE06's harmonic mean mass. That analysis is by our own code. There is no spin–orbit coupling, dispersion term, vibrational entropy or narrowing of the gap by vibrations.", "lab_check": {"result": "This kind missed most of the marks that were set before it was compared with measurements. Only its levels passed. The figures are HSE06's, mostly for Si, Ge and GaN, and no gate oxide or silicon nitride was checked.", "levels": "Passed in HSE06 and DD-r²SCAN, and missed in the other two. 55 of 57 were found, and missed by 0.13 eV on average (10% of the gap), and by up to 0.67. DD-r²SCAN's missed by 0.13, HISS's by 0.18 and r²SCAN's by 0.28. Differences within a host missed by 0.14 eV, which is 90% of their mean size, though those over 0.2 eV had the right sign in 93% of pairs. The only three in oxides (Ga₂O₃ and ZnO) were all about 0.4 eV too shallow (34 to 71% of their depth). HSE06's gaps of GaN and AlN are 8% too narrow, and the other hybrids' 5 to 16% too wide. Oxides' gaps may be further off.", "relaxation_energies": "Missed. 20 were too large by 0.17 eV on average (53% of the measured mean), as an offset and not a factor, and the other hybrids' were larger still. In GaN about 0.07 eV of that comes from how the measured ones are defined. Changes within a host were good to 28%, and those over 0.1 eV had the right sign in 96% of pairs. Ten phonon energies were 37% too low, largely as they leave out the ions beyond the cell.", "light": "Missed. All 16 energies were too low, by 0.45 eV on average (17%; DD-r²SCAN's missed by 12% and HISS's by 11%) and by up to 1.3 in ZnO, though changes over 0.2 eV within a host all had the right sign. Ten widths in GaN were within 11% on average, but their order was unreliable.", "cross_sections": "Missed badly. 30 of 44 got a value. The 16 that release under three times their relaxation energy were off by a median factor of 10, and by up to 10⁵. The other 14 were off by a median factor of about 6,000, and by up to 10¹⁰ or more, nearly all too low, as were all 7 at attractive centres.", "barriers": "Missed. The cross-sections' own had a value for only 11, which missed by 0.02 eV on average, or as much as their size. Of the 16 classical barriers on the curves, 8 were under 0.1 eV, and the rest were 0.12 to 2.3 eV. So a high barrier or a small cross-section here doesn't show that the real capture is slow."}, "known_error": "A random sample, of 69 levels of 25 defects, was repeated in HSE06 in a cell about twice as large, at one k-point. In gaps over 2 eV the levels moved by 0.3% of the gap on average, the relaxation energies by 1.5% of their mean and the barriers by 5% of theirs. In narrower gaps those were 1.3%, 7% and 27%, the last mostly in a few cases. Cross-sections typically moved under twofold, but at worst by over 10⁵ (in Ge). By the later, fuller set of those repeats, about one in nine distances between the minima, and one in seven Huang–Rhys factors, moved by 10% or more. Searching 26 crossings in all coordinates changed their barriers by about 20% of their mean, and lowered 5 by over 0.1 eV. In a small cell, VASP's HSE06 repeated 172 sums of the two relaxation energies to 0.3% of their mean in the wider gaps, and to 0.5% in the narrower. In one more it ended in another electronic state, and was 55% higher. A barrier that rests on an extended curve is rough. Searching 61 defects again, with three times the random moves, found a lower state at 7 of their 183 stable charges (4%).", "definitions": "Q is the mass-weighted distance along the straight line from the higher charge's minimum (x = 0) to the lower's (x = 1). A charge's relaxation energy is its energy at the other's structure above its own minimum. Its phonon energy is from the cell's curvature along Q about that minimum, and its Huang–Rhys factor counts the phonons in its relaxation. A barrier on the curves is the least classical energy at which the two states meet, with the carrier at its band's edge. Tunnelling or a crossing off the line can make a real activation energy far lower, and a repulsive centre's field adds to it. Marcus's is (released − λ)²/4λ, for the mean relaxation energy λ, where the two are within twofold. A capture is inverted if it releases more than the final charge's relaxation energy. Light's energies are vertical ones, between the level and that band's edge. They're given where they lie in the gap and both charges keep the carrier on the defect, and don't show that it glows. A width is at half height, for a Gaussian. It takes one vibration along the line for all those in the cell, and so is narrower than they would give wherever soft and stiff ones both take part. A cross-section is for direct capture by many phonons alone, into one final structure, and is the coefficient over √(3kT/m), with the density-of-states mass. It leaves out capture through excited or hydrogen-like states, other vibrations, Auger capture and light, so a real one can be far larger. The carrier is taken to be in its band, though many oxides trap holes by themselves. A host's atom between the sites, with an empty site beside it, has sometimes just swung aside by about 1 Å, with its bonds whole. A small v is a vacancy.", "notes_with_values_in_HSE06_unless_they_name_another_method": ["Some of these results are doubtful; see the notes after them."], "band_gap_eV": {"HSE06": 5.77, "DD-r²SCAN": 6.95, "HISS": 6.62, "r²SCAN": 4.99}, "level_above_valence_band_eV": {"HSE06": 5.0, "DD-r²SCAN": 5.58, "HISS": 5.62, "r²SCAN": 4.35}, "distance_between_the_minima_u½Å": {"HSE06": 1.38, "DD-r²SCAN": 1.42, "HISS": 1.47, "r²SCAN": 1.33}, "longest_move_of_an_atom_Å": {"HSE06": 0.08, "DD-r²SCAN": 0.09, "HISS": 0.09, "r²SCAN": 0.08}, "part_of_each_relaxation_energy_from_ions_beyond_the_cell_eV": 0.21, "states": [{"charge": -1, "net_spin_μB": 0, "structure_in_HSE06": "One Hf lies 0.52 Å from a 4-fold site of Si, with 4 N at 2.05 to 2.79 Å and 2 Si at 2.55 to 2.64 Å. A 3-fold site of N is empty, 1.26 Å from the Hf.", "relaxation_energy_eV": {"HSE06": 0.66, "DD-r²SCAN": 0.7, "HISS": 0.7, "r²SCAN": 0.66}, "phonon_energy_meV": {"HSE06": 44, "DD-r²SCAN": 45, "HISS": 43, "r²SCAN": 46}, "Huang_Rhys_factor": {"HSE06": 12.0, "DD-r²SCAN": 13.0, "HISS": 13.0, "r²SCAN": 11.0}}, {"charge": -2, "net_spin_μB": 1, "structure_in_HSE06": "One Hf lies 0.61 Å from a 4-fold site of Si, with 4 N at 2.11 to 2.75 Å and 2 Si at 2.43 to 2.62 Å. A 3-fold site of N is empty, 1.19 Å from the Hf.", "relaxation_energy_eV": {"HSE06": 0.64, "DD-r²SCAN": 0.68, "HISS": 0.68, "r²SCAN": 0.63}, "phonon_energy_meV": {"HSE06": 44, "DD-r²SCAN": 45, "HISS": 44, "r²SCAN": 46}, "Huang_Rhys_factor": {"HSE06": 11.0, "DD-r²SCAN": 12.0, "HISS": 12.0, "r²SCAN": 11.0}}], "electron_capture": {"reaction": "Hf_Si–v_N(-1) + e⁻ → Hf_Si–v_N(-2)", "centre": "repulsive", "energy_released_eV": {"HSE06": 0.77, "DD-r²SCAN": 1.37, "HISS": 1.0, "r²SCAN": 0.64}, "barrier_on_the_curves_eV": {"HSE06": 0.01, "HISS": 0.04, "r²SCAN": 0.0}, "Marcus's_barrier_eV": {"HSE06": 0.01, "DD-r²SCAN": 0.17, "HISS": 0.04, "r²SCAN": 0.0}, "emitted_light_eV": {"HSE06": 0.13, "DD-r²SCAN": 0.69, "HISS": 0.32}, "its_width_at_0_K_eV": {"DD-r²SCAN": 0.51}, "absorbed_light_that_frees_the_carrier_eV": {"HSE06": 1.43, "DD-r²SCAN": 2.06, "HISS": 1.7, "r²SCAN": 1.3}, "doubts_on_the_cross_section": "The coupling along the line is very weak, as it is where symmetry forbids it, so other vibrations, or a band just past the edge, may carry the capture.", "direct_multiphonon_cross_section_at_300_K_cm²": {"HSE06": 2.2e-21, "DD-r²SCAN": 1.2e-22, "HISS": 1.4e-21, "r²SCAN": 2.4e-21}, "its_range_among_the_hybrids_in_decades": 1.3, "in_HSE06": {"coupling_eV_per_u½Å": 0.0006, "coupling_taken_at": "Hf_Si–v_N(-2)", "Sommerfeld_factor_at_300_K": 0.0019, "coefficient_at_300_K_cm³_per_s": 3.1e-14, "cross_section_cm²": {"150 K": 3.4e-22, "450 K": 5.1e-21}, "its_activation_energy_near_300_K_eV": 0.06}}, "hole_capture": {"reaction": "Hf_Si–v_N(-2) + h⁺ → Hf_Si–v_N(-1)", "centre": "attractive", "energy_released_eV": {"HSE06": 5.0, "DD-r²SCAN": 5.58, "HISS": 5.62, "r²SCAN": 4.35}, "barrier_on_the_curves_eV": {"HSE06": "over 2.5", "DD-r²SCAN": "over 2.5", "HISS": "over 2.5", "r²SCAN": "over 2.5"}, "Marcus's_barrier_eV": {"HSE06": "over 2.5", "DD-r²SCAN": "over 2.5", "HISS": "over 2.5", "r²SCAN": "over 2.5"}, "emitted_light_eV": {"HSE06": 4.34, "DD-r²SCAN": 4.89, "HISS": 4.92, "r²SCAN": 3.69}, "its_width_at_0_K_eV": {"HSE06": 0.51, "DD-r²SCAN": 0.52, "HISS": 0.52, "r²SCAN": 0.52}, "absorbed_light_that_frees_the_carrier_eV": {"HSE06": 5.64, "DD-r²SCAN": 6.26, "HISS": 6.3, "r²SCAN": 4.98}, "doubts_on_the_cross_section": "In HSE06 the capture releases over three times its relaxation energy, where one vibration gives far too little, and other routes usually take over. An attractive centre often captures much faster through its hydrogen-like states.", "direct_multiphonon_cross_section_at_300_K_cm²": {"HSE06": "under 1e-24", "DD-r²SCAN": "under 1e-24", "HISS": "under 1e-24", "r²SCAN": "under 1e-24"}, "in_HSE06": {"coupling_eV_per_u½Å": 0.01, "coupling_taken_at": "Hf_Si–v_N(-1)", "Sommerfeld_factor_at_300_K": 41.0}}, "agreement_between_methods": {"the_level_lies": {"in the gap's upper half": "HSE06, DD-r²SCAN, HISS and r²SCAN"}, "the_lower_barrier_on_the_curves_is": {"the electron's": "HSE06, DD-r²SCAN, HISS and r²SCAN"}, "the_electron's_capture_is": {"inverted": "HSE06, DD-r²SCAN, HISS and r²SCAN"}, "the_hole's_capture_is": {"inverted": "HSE06, DD-r²SCAN, HISS and r²SCAN"}, "range_of_λ_among_the_hybrids_as_percent_of_its_mean": 6}, "atoms_in_HSE06": {"orbital_that_takes_the_carrier": "By Löwdin's projections at x = 0.5 and one k-point, which can make like atoms differ, it has 58% on Hf1 (mostly d) and 10% on Si2 (mostly p), and 2% on the half of the atoms that is furthest from the defect.", "bonds_and_near_distances_that_change_most_Å_from_-1_to_-2": ["Si2–Hf1 2.551 → 2.434", "N3–Hf1 2.154 → 2.221", "N2–Hf1 2.051 → 2.110", "N1–Hf1 2.051 → 2.110", "N4–Hf1 2.793 → 2.746", "Si2–Si1 3.035 → 3.005", "Si4–N5 1.745 → 1.773"], "shortest_distances_between_a_vacancy's_neighbours_Å": ["Si–Hf 2.55 → 2.43 (3.00 in the perfect crystal)", "Si–Hf 2.64 → 2.62 (3.00 in the perfect crystal)", "Si–Si 3.04 → 3.01 (3.00 in the perfect crystal)"], "columns": "atom | place at x = 0, in Å from the defect's middle | move to x = 1, in Å | moments at x = 0 and 1, in μB | Bader charges likewise", "nearest_atoms": ["Hf1 | -0.17 -0.61 0.00 | -0.04 0.07 0.00 | 0.00 0.42 | 2.13 1.89", "Si1 | 1.75 1.20 0.00 | 0.00 0.01 0.00 | 0.00 0.00 | 1.92 1.88", "Si2 | -1.25 1.71 0.00 | 0.02 -0.03 0.00 | 0.00 0.15 | 1.96 1.76", "N1 | -0.95 -1.59 1.62 | 0.00 -0.05 0.01 | 0.00 0.03 | -2.24 -2.29", "N2 | -0.95 -1.59 -1.62 | 0.00 -0.05 -0.01 | 0.00 0.03 | -2.24 -2.29", "N3 | 1.62 -1.81 0.00 | 0.00 0.01 0.00 | 0.00 0.01 | -2.26 -2.28", "N4 | -2.69 0.61 0.00 | -0.02 0.00 0.00 | 0.00 0.03 | -2.38 -2.40", "Si3 | -1.23 1.65 2.87 | 0.01 -0.02 -0.05 | 0.00 0.03 | 3.18 3.17", "Si4 | -1.23 1.65 -2.87 | 0.01 -0.02 0.05 | 0.00 0.03 | 3.18 3.17", "N5 | -1.23 2.59 -4.34 | 0.00 -0.01 0.02 | 0.00 0.00 | -2.39 -2.39"]}, "curves_in_HSE06": {"columns": "x | Q in u½Å | the cell's energy in eV above its own minimum, of Hf_Si–v_N(-1) | of Hf_Si–v_N(-2). Brackets mark a point that the curve leaves out, as one charge's electrons are changing their state there or before it, and a dash one that wasn't obtained.", "points": ["-2.47 | -3.42 | 2.593 | –", "-1.80 | -2.49 | 1.395 | (2.914)", "-1.17 | -1.62 | 0.596 | 1.912", "-0.56 | -0.77 | 0.138 | 1.021", "0.00 | 0.00 | 0.000 | 0.430", "0.25 | 0.35 | 0.028 | 0.244", "0.50 | 0.69 | 0.112 | 0.109", "0.75 | 1.04 | 0.254 | 0.028", "1.00 | 1.38 | 0.454 | 0.000", "1.56 | 2.16 | 1.122 | 0.145", "2.14 | 2.96 | 2.134 | 0.607", "2.73 | 3.76 | 3.489 | 1.408", "3.33 | 4.59 | 5.257 | 2.610"]}, "host_crystal": {"primitive_cell_Å": ["0.0000 0.0000 -2.9061", "3.8027 -6.5865 0.0000", "-7.6055 0.0000 0.0000"], "supercell_matrix": [[0, 2, 1], [0, 1, -1], [-4, -1, 0]], "nearest_image_Å": 13.2, "means_over_directions_in_r²SCAN": {"optical_permittivity": 4.02, "static_permittivity": 7.75, "mean_longitudinal_optical_phonon_meV": 130}, "masses_of_one_band_and_valley_in_HSE06": {"electron": {"density_of_states": 0.71, "harmonic_mean": 0.47}, "hole": {"density_of_states": 1.0, "harmonic_mean": 0.96}}}, "notes_on_the_results": {"notes_with_values_in_HSE06_unless_they_name_another_method": ["This Hf_Si–v_N(-2) lies 0.20 eV above the lowest that was found at that charge, which lies on site 2 of N's 2 kinds (3 Si at a mean 1.74 Å in the crystal). The level between the two charges' lowest states, which needs a change of site, is at 4.80 eV from the valence band's edge."]}, "run_times": ["HSE06 relaxation and search for lower electronic states in our DFT code, 4 runs (167 atoms): 23 to 38 s each on one H100.", "HSE06 in our DFT code: both charges' relaxations, the points of both curves, and the searches for lower electronic states (167 atoms): 137 s on one H100.", "HSE06 relaxation of the perfect supercell, and band edges in the primitive cell, in our DFT code (168 atoms): 27 s on one H200.", "HSE06 electron–phonon couplings with the band edges in our DFT code (167 atoms): 102 s on one H100.", "DD-r²SCAN in our DFT code: both charges' relaxations, the points of both curves, and the searches for lower electronic states (167 atoms): 164 s on one H100.", "DD-r²SCAN relaxation of the perfect supercell, and band edges in the primitive cell, in our DFT code (168 atoms): 17 s on one H200.", "HISS in our DFT code: both charges' relaxations, the points of both curves, and the searches for lower electronic states (167 atoms): 179 s on one H100.", "HISS relaxation of the perfect supercell, and band edges in the primitive cell, in our DFT code (168 atoms): 37 s on one H200.", "r²SCAN in our DFT code: both charges' relaxations, the points of both curves, and the searches for lower electronic states (167 atoms): 577 s on 32 vCPUs (AMD EPYC 9755).", "r²SCAN relaxation of the perfect supercell, and band edges in the primitive cell, in our DFT code (168 atoms): 12 s on 32 vCPUs (AMD EPYC)."]}